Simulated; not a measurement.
{"material": "amorphous Ta₂O₅", "defect": "Se in place of O", "method": "These results are calculated by density functional theory, in the hybrid HSE06 unless a key names another functional. The film is modelled by 6 periodic cells, with no surface, which were chosen from 8 for a low energy and a wide gap. First the learned potential PET-MAD-S 1.6 quenched them from the melt at about 70 K/ps, with springs to keep hot anions from pairing. r²SCAN then aged each by keeping whichever of over 100 local disturbances lowered it, and r²SCAN+rVV10 relaxed it to zero stress. Plain r²SCAN then relaxed its atoms once more. Each site is a random O atom of a cell. The film only relaxes about the defect, and isn't melted or annealed with it, so an impurity that was there during growth may be bonded otherwise. Our plane-wave PAW DFT code relaxed each charge at fixed volume and spin, first in r²SCAN (500 eV) from distorted starts and from the neighbouring charges' structures, and then in HSE06 (450 eV) from the best of those, at Γ. Spin–orbit coupling and zero-point motion are left out. Charged cells have Kumagai and Oba's correction, and vertical levels that of Gake et al., both in our own code, with the film's dielectric constants from perturbation theory in r²SCAN, at Γ in one to three of its cells.", "known_error": "In our tests, mostly on vacancies, H and main-group guests in oxides and nitrides, a site's thermodynamic level in HSE06 moved by 0.05 eV in VASP at the same structures (root mean square), by 0.2 in a cell four times as large, and by 0.2 with 60% more starts, which moved a mean of six sites by 0.1. Most hardly moved, and a few by 1 eV or more. Those starts moved HSE06's vertical levels by 0.4 eV, and formation energies in both HSE06 and r²SCAN by 0.2, apart from two sites in Si₃N₄. Where we compared them, HSE06's gaps of such cells lay from about 1.5 eV under measured ones (SiO₂ and AlN) to about 1 over (Nb₂O₅), so whether a level near an edge is in a real film's gap isn't settled.", "check_against_measurements": "In HSE06, eleven vertical levels in amorphous oxides were 0.9 eV from measured absorption, photoemission and detrapping energies (root mean square), which misses our bar of 0.6, though an absorption also has the attraction that these leave out. The error in a change was 1.2 eV, against 2.1 for predicting none. HSE06's thermodynamic levels in two silicate glasses failed against redox potentials in melts: under 80% of pairs were in order, and changes were worse than predicting none. A melt compensates each charge and these cells don't, and the errors follow the defect's charge, by about 1 eV for each unit.", "definitions": "A level is the Fermi level at which two relaxed charges are equal in energy, whatever barrier lies between them. A vertical level keeps the atoms of its first charge, and has no attraction between electron and hole. Each method's edges are its own highest filled and lowest empty levels of the same cell with nothing added. They can be tail states, and they and the film's own traps can lie on the miscoordinated atoms that a fast quench leaves. U is the level at which a charge gains an electron less that at which it loses one. It is given only at sites where every carrier is on or beside the defect, so its mean needn't be the difference of the mean levels. A carrier counts as spread if under about half of it lies in a sphere of 15 atoms' volume. So small a cell can't hold a shallow, hydrogen-like state. A state with no unpaired electron is spin-restricted. Each method has its own state of each charge, which is the lowest that it found, except that one with a spread carrier has to be 0.7 eV lower to count, and one with a carrier trapped elsewhere 0.5 eV. Charges that weren't tried can be lower, as the film itself can trap further carriers. A bond is any contact within 0.45 Å of the covalent radii's sum that no third atom bridges at over 80°. Formation energies have the Fermi level at the method's own valence edge, and exchange atoms with trigonal Se and O₂ molecules. They leave out what the glass itself gained, where undoing the defect shows a gain. An atom's spin or share is that in its Voronoi cell.", "charges_tried": ["+2", "+1", "0", "−1"], "site": "3 of 6", "place_angstrom": [9.39, 3.57, 1.46], "bonds_of_the_O_that_was_there_in_r2scan": "Ta at 1.99, Ta at 2.01, Ta at 2.06 Å", "the_host_cells_atoms_by_number_of_bonds_in_r2scan": {"O": {"2": 53, "3": 22}, "Ta": {"5": 11, "6": 16, "7": 3}}, "structure_before_relaxing_made_from_the_r2scan_host": {"lattice_angstrom": [[11.624, -0.407, 0.183], [-0.397, 11.579, -0.076], [0.184, -0.077, 10.814]], "positions_angstrom": {"O1": [2.91, 5.74, 5.23], "O2": [9.47, 3.87, 9.41], "O3": [9.46, 6.57, 5.04], "O4": [4.05, 11.35, 11.11], "O5": [1.87, 8.79, 4.01], "O6": [4.8, 4.68, 3.79], "O7": [8.58, 9.22, 6.25], "O8": [9.9, 10.97, 2.96], "O9": [0.18, 5.49, 5.6], "O10": [2.19, 9.93, 1.69], "O11": [-0.23, 8.32, 6.18], "O12": [-0.16, 4.14, 3.32], "O13": [2.23, 11.22, 5.72], "O14": [3.24, 1.93, 1.43], "O15": [4.48, 6.99, 6.96], "O16": [4.44, 8.81, 9.88], "O17": [5.48, 8.97, 5.09], "O18": [1.56, 3.87, 1.14], "O19": [4.92, 6.21, 9.63], "O20": [5.24, 0.93, 8.6], "O21": [9.74, 9.31, 0.92], "O22": [8.48, 1.84, 3.33], "O23": [10.16, 2.31, 7.24], "O24": [7.59, 8.34, 3.46], "O25": [4.18, 1.59, 3.75], "O26": [10.09, -0.37, 7.92], "O27": [4.41, 3.44, 9.27], "O28": [1.49, 6.33, 2.96], "O29": [11.2, 1.51, 1.53], "O30": [-0.09, 6.08, 8.19], "O31": [5.13, 4.33, 6.66], "O32": [-0.27, 8.4, 2.58], "O33": [5.94, 2.55, 2.35], "O34": [7.23, 10.84, 2.43], "O35": [6.73, 3.68, 8.77], "O36": [1.76, 13.21, -1.05], "O37": [2.32, 7.27, 9.05], "O38": [6.88, 7.98, 7.79], "O39": [6.9, 8.16, 10.64], "O40": [7.65, 4.67, 3.51], "O41": [7.25, 4.02, 0.59], "O42": [9.58, 0.05, 10.85], "O43": [4.47, 10.83, 3.06], "O44": [11.07, 4.9, 0.4], "O45": [9.02, 6.4, 2.07], "O46": [0.69, 7.58, 11.17], "O47": [9.08, 4.74, 6.98], "O48": [2.39, 8.75, 6.8], "O49": [6.99, 10.84, 4.9], "O50": [8.37, 1.56, 9.04], "O51": [4.29, 4.05, 0.85], "O52": [3.9, 2.04, 6.41], "O53": [9.53, 7.35, 7.84], "O54": [-0.35, 10.74, 5.89], "O55": [5.95, 5.96, 11.87], "O56": [0.88, 0.93, 7.91], "O57": [3.18, -1.08, 8.9], "O58": [7.08, 11.04, 7.51], "O59": [3.07, 7.34, 1.13], "O60": [5.25, 8.53, 2.11], "O61": [0.72, -0.31, 0.19], "O62": [7.61, 5.75, 9.79], "O63": [0.04, 9.92, 8.49], "O64": [0.96, 2.04, 5.49], "O65": [4.92, 9.73, 7.63], "O66": [6.52, 6.42, 5.03], "O67": [2.02, 0.41, 3.39], "O68": [6.92, -0.78, 10.13], "O69": [1.96, 4.55, 9.61], "O70": [7.03, 2.34, 6.74], "O71": [9.84, 0.5, 5.37], "O72": [8.9, 9.35, 9.11], "O73": [9.72, 6.78, 10.38], "O74": [2.49, 3.43, 3.85], "Ta75": [10.29, 7.63, 1.27], "Ta76": [10.3, 11.22, 1.13], "Ta77": [0.98, 6.12, 9.67], "Ta78": [8.75, 0.09, 3.91], "Ta79": [5.81, 4.73, 10.26], "Ta80": [4.82, 5.68, 5.52], "Ta81": [10.14, 9.24, 7.38], "Ta82": [10.43, 6.03, 6.7], "Ta83": [1.26, 9.54, 5.57], "Ta84": [11.37, 3.35, 1.74], "Ta85": [1.44, 5.05, 4.26], "Ta86": [9.15, 4.9, 10.83], "Ta87": [5.32, 2.56, 7.62], "Ta88": [5.12, -0.74, 9.55], "Ta89": [1.64, 8.18, 2.1], "Ta90": [2.95, 3.08, 10.59], "Ta91": [7.98, 7.63, 9.27], "Ta92": [4.91, 7.6, 0.51], "Ta93": [6.03, 9.7, 3.36], "Ta94": [8.53, -0.27, 9.2], "Ta95": [7.65, 3.27, 2.39], "Ta96": [1.54, -0.26, 9.19], "Ta97": [6.67, 9.5, 6.53], "Ta98": [4.18, 3.25, 2.73], "Ta99": [2.67, 1.37, 5.02], "Ta100": [3.47, 0.06, 2.2], "Ta101": [11.16, 0.83, 6.7], "Ta102": [8.04, 6.6, 3.88], "Ta103": [8.47, 3.08, 7.84], "Ta104": [3.69, 8.22, 8.07], "Se105": [9.39, 3.57, 1.46]}}, "gap_in_hse06_ev": 4.79, "gap_in_r2scan_ev": 3.71, "levels": [{"charges": "+2/+1", "above_valence_edge_in_hse06_ev": 2.47, "below_conduction_edge_in_hse06_ev": 2.32, "above_valence_edge_in_r2scan_ev": 1.71}, {"charges": "+1/0", "above_valence_edge_in_hse06_ev": 1.64, "below_conduction_edge_in_hse06_ev": 3.15, "above_valence_edge_in_r2scan_ev": 1.0}, {"charges": "0/−1", "above_valence_edge_in_hse06_ev": 4.35, "below_conduction_edge_in_hse06_ev": 0.45, "above_valence_edge_in_r2scan_ev": 3.53, "notes_on_hse06": ["Here the spin changes on the atoms beside the Se, and hardly on the Se itself."]}, {"charges": "+2/0", "above_valence_edge_in_hse06_ev": 2.06, "below_conduction_edge_in_hse06_ev": 2.74, "above_valence_edge_in_r2scan_ev": 1.35}], "vertical_levels": [{"from_charge": "+1", "to_charge": "+2", "above_valence_edge_in_hse06_ev": 0.2, "below_conduction_edge_in_hse06_ev": 4.59}, {"from_charge": "+1", "to_charge": "0", "above_valence_edge_in_hse06_ev": 2.93, "below_conduction_edge_in_hse06_ev": 1.86}, {"from_charge": "0", "to_charge": "+1", "above_valence_edge_in_hse06_ev": 0.52, "below_conduction_edge_in_hse06_ev": 4.28}, {"from_charge": "−1", "to_charge": "0", "above_valence_edge_in_hse06_ev": 3.39, "below_conduction_edge_in_hse06_ev": 1.4}], "u_by_charge_in_hse06_ev": {"+1": -0.83, "0": 2.71}, "states_in_hse06": [{"charge": "+2", "unpaired_electrons": 0, "carriers": "on or beside the defect", "lowest_of_the_charges_tried_at_fermi_levels": "below 2.06 eV", "formation_energy_in_r2scan_ev": 2.27, "correction_included_in_hse06_ev": 0.49, "bonds_of_the_added_Se": "O at 1.94, O at 2.30, Ta at 2.57, Ta at 3.09 Å", "new_bonds_between_anions": ["O8–Se105 at 1.94 Å"], "unpaired_electrons_tried_in_either_method": [0, 2], "starts": {"HSE06": 1, "r²SCAN": 18}, "largest_force_ev_per_angstrom": 0.043, "relaxed_positions_of_atoms_that_moved_over_0.15_angstrom": {"O1": [3.13, 5.83, 4.71], "O3": [9.6, 6.62, 5.16], "O5": [1.92, 8.63, 4.13], "O6": [5.24, 4.38, 3.59], "O8": [9.41, 12.5, 2.38], "O9": [0.35, 5.5, 5.68], "O11": [-0.14, 8.27, 6.32], "O12": [0.05, 3.97, 3.23], "O14": [3.25, 1.86, 1.21], "O15": [4.5, 6.85, 6.76], "O18": [2.2, 3.99, 1.59], "O19": [4.82, 6.36, 9.36], "O21": [9.85, 9.77, 1.34], "O22": [7.59, 2.13, 4.14], "O23": [9.98, 2.15, 7.04], "O24": [7.63, 8.49, 3.5], "O25": [4.12, 1.57, 3.56], "O26": [9.97, -0.45, 7.71], "O27": [4.18, 3.61, 9.0], "O28": [1.22, 6.27, 2.88], "O29": [11.78, 1.85, 1.01], "O30": [-0.16, 6.1, 8.38], "O31": [5.16, 4.26, 6.47], "O33": [5.73, 2.51, 2.0], "O34": [7.27, 10.99, 2.51], "O36": [1.78, 13.3, -1.29], "O37": [2.35, 7.06, 9.03], "O40": [7.93, 4.93, 3.59], "O41": [7.69, 4.23, 1.05], "O42": [10.08, 0.07, 10.39], "O44": [10.87, 4.98, 0.64], "O45": [9.11, 6.74, 2.18], "O48": [2.49, 8.65, 6.96], "O51": [4.42, 3.97, 0.54], "O52": [3.96, 1.91, 6.31], "O55": [5.84, 5.95, 11.66], "O56": [0.72, 0.96, 7.82], "O57": [3.17, -0.86, 8.8], "O61": [0.89, -0.19, 0.16], "O64": [0.93, 1.91, 5.4], "O69": [1.59, 4.48, 10.17], "O71": [9.98, 0.28, 4.99], "O73": [9.63, 7.01, 10.5], "O74": [2.61, 3.4, 4.05], "Ta75": [10.26, 7.95, 1.33], "Ta76": [10.47, 11.58, 0.96], "Ta77": [0.93, 6.26, 9.81], "Ta78": [8.43, 0.46, 3.98], "Ta79": [5.67, 4.86, 10.02], "Ta80": [4.93, 5.63, 5.32], "Ta83": [1.37, 9.44, 5.71], "Ta84": [11.9, 3.57, 1.6], "Ta86": [9.12, 5.08, 10.82], "Ta95": [7.09, 3.43, 2.85], "Ta98": [3.96, 3.21, 2.55], "Ta101": [11.09, 0.7, 6.53], "Ta102": [8.2, 6.76, 3.98], "Ta104": [3.88, 7.95, 8.09], "Se105": [9.03, 2.42, 1.51]}}, {"charge": "+1", "unpaired_electrons": 1, "carriers": "on or beside the defect", "formation_energy_in_r2scan_ev": 3.97, "correction_included_in_hse06_ev": 0.22, "bonds_of_the_added_Se": "Ta at 2.52, Ta at 2.77, Ta at 2.84 Å", "atoms_with_most_spin": [{"atom": "Se105", "spin": 0.61}, {"atom": "O29", "spin": 0.15, "from_the_added_atom_angstrom": 2.6, "bonds": "Ta at 1.89, Ta at 2.07 Å"}, {"atom": "O41", "spin": 0.12, "from_the_added_atom_angstrom": 2.6, "bonds": "Ta at 1.96, Ta at 2.04, Ta at 2.27 Å"}], "unpaired_electrons_tried_in_either_method": [1], "starts": {"HSE06": 2, "r²SCAN": 23}, "largest_force_ev_per_angstrom": 0.023, "relaxed_positions_of_atoms_that_moved_over_0.15_angstrom": {"O1": [2.91, 5.2, 5.7], "O2": [9.43, 4.03, 9.42], "O4": [4.09, 11.2, 11.14], "O5": [1.91, 8.84, 4.39], "O6": [4.59, 4.7, 3.64], "O8": [9.89, 11.56, 2.83], "O10": [2.33, 9.87, 1.94], "O12": [0.09, 4.39, 3.0], "O13": [2.19, 11.24, 5.88], "O14": [3.26, 1.83, 1.28], "O15": [4.59, 6.92, 6.73], "O16": [4.28, 8.77, 9.92], "O18": [2.2, 3.99, 1.5], "O19": [4.92, 6.34, 9.46], "O21": [10.17, 9.38, 1.26], "O22": [8.11, 2.01, 3.76], "O27": [4.26, 3.62, 9.05], "O28": [2.09, 6.36, 3.46], "O29": [11.73, 1.68, 1.27], "O31": [5.46, 4.24, 6.5], "O32": [0.19, 7.87, 2.3], "O33": [5.74, 2.61, 2.29], "O36": [1.9, 13.23, -1.21], "O37": [2.47, 6.73, 8.87], "O40": [7.71, 4.77, 3.36], "O41": [7.28, 4.17, 0.67], "O42": [9.92, -0.14, 10.7], "O43": [4.6, 10.93, 3.06], "O44": [10.96, 5.09, 0.53], "O46": [0.46, 7.7, 10.47], "O48": [2.48, 8.63, 7.14], "O50": [8.45, 1.57, 9.17], "O51": [4.48, 3.91, 0.63], "O55": [5.83, 5.98, 11.77], "O56": [0.72, 1.03, 8.04], "O57": [3.27, -0.81, 8.79], "O61": [0.97, -0.31, 0.18], "O63": [0.21, 9.94, 8.3], "O65": [4.96, 9.59, 7.73], "O66": [6.46, 6.4, 4.8], "O69": [1.5, 4.26, 10.12], "O70": [7.09, 2.25, 6.85], "O73": [9.53, 6.92, 10.42], "O74": [2.39, 3.26, 3.97], "Ta75": [10.48, 7.6, 1.12], "Ta76": [10.56, 11.34, 1.11], "Ta78": [8.69, 0.26, 3.94], "Ta80": [4.85, 5.52, 5.43], "Ta83": [1.31, 9.54, 5.98], "Ta84": [11.9, 3.55, 1.45], "Ta85": [1.52, 4.96, 4.48], "Ta86": [9.07, 5.04, 10.85], "Ta89": [1.99, 8.13, 2.55], "Ta95": [7.42, 3.23, 2.48], "Ta98": [3.89, 3.27, 2.62], "Ta104": [3.91, 7.89, 8.13], "Se105": [9.3, 2.53, 0.96]}}, {"charge": "0", "unpaired_electrons": 0, "lowest_of_the_charges_tried_at_fermi_levels": "above 2.06 eV and below 4.35 eV", "formation_energy_in_r2scan_ev": 4.97, "bonds_of_the_added_Se": "Ta at 2.47, Ta at 2.61, Ta at 2.63 Å", "other_minima": [{"uncorrected_energy_over_this_in_hse06_ev": 0.07, "unpaired_electrons": 0}], "unpaired_electrons_tried_in_either_method": [0], "starts": {"HSE06": 2, "r²SCAN": 12}, "largest_force_ev_per_angstrom": 0.023, "relaxed_positions_of_atoms_that_moved_over_0.15_angstrom": {"O1": [2.91, 5.22, 5.7], "O2": [9.41, 4.02, 9.33], "O4": [4.12, 11.18, 11.16], "O5": [1.88, 8.86, 4.41], "O6": [4.59, 4.71, 3.64], "O8": [9.87, 11.62, 2.78], "O10": [2.32, 9.89, 1.95], "O12": [0.14, 4.37, 3.02], "O13": [2.16, 11.24, 5.9], "O14": [3.27, 1.81, 1.28], "O15": [4.61, 6.9, 6.77], "O16": [4.26, 8.78, 9.93], "O18": [2.23, 3.98, 1.53], "O19": [4.91, 6.35, 9.48], "O21": [10.17, 9.43, 1.25], "O22": [8.01, 2.02, 3.75], "O27": [4.24, 3.61, 9.06], "O28": [2.08, 6.38, 3.48], "O29": [11.96, 1.62, 1.2], "O30": [-0.17, 5.96, 8.12], "O31": [5.44, 4.22, 6.49], "O32": [0.18, 7.9, 2.29], "O33": [5.73, 2.62, 2.27], "O36": [1.94, 13.21, -1.25], "O37": [2.45, 6.73, 8.91], "O40": [7.66, 4.81, 3.34], "O41": [7.19, 4.19, 0.63], "O42": [9.94, -0.06, 10.68], "O43": [4.59, 10.93, 3.1], "O44": [10.96, 5.06, 0.53], "O45": [9.16, 6.57, 2.13], "O46": [0.42, 7.69, 10.46], "O48": [2.5, 8.61, 7.14], "O51": [4.46, 3.9, 0.62], "O55": [5.78, 5.98, 11.78], "O56": [0.7, 1.04, 8.02], "O57": [3.3, -0.82, 8.79], "O61": [0.95, -0.39, 0.09], "O63": [0.29, 9.93, 8.18], "O65": [4.98, 9.56, 7.75], "O66": [6.44, 6.41, 4.82], "O69": [1.5, 4.24, 10.15], "O73": [9.49, 6.87, 10.47], "O74": [2.41, 3.26, 4.01], "Ta75": [10.44, 7.64, 1.13], "Ta76": [10.6, 11.44, 1.08], "Ta78": [8.66, 0.29, 3.91], "Ta80": [4.84, 5.52, 5.44], "Ta83": [1.29, 9.54, 6.03], "Ta84": [11.89, 3.5, 1.46], "Ta85": [1.52, 4.96, 4.47], "Ta89": [1.97, 8.15, 2.57], "Ta95": [7.4, 3.28, 2.44], "Ta98": [3.89, 3.28, 2.62], "Ta104": [3.9, 7.87, 8.16], "Se105": [9.42, 2.7, 1.14]}}, {"charge": "−1", "unpaired_electrons": 1, "carriers": "on or beside the defect", "lowest_of_the_charges_tried_at_fermi_levels": "above 4.35 eV", "formation_energy_in_r2scan_ev": 8.5, "correction_included_in_hse06_ev": -0.1, "bonds_of_the_added_Se": "Ta at 2.49, Ta at 2.62, Ta at 2.75, Ta at 2.97 Å", "atoms_with_most_spin": [{"atom": "Ta86", "spin": 0.44, "from_the_added_atom_angstrom": 2.7, "bonds": "O at 1.85, O at 1.98, O at 2.05, O at 2.10, O at 2.17, O at 2.52, Se at 2.75 Å"}, {"atom": "Ta95", "spin": 0.12, "from_the_added_atom_angstrom": 2.5, "bonds": "O at 1.81, O at 1.82, O at 1.94, O at 2.02, Se at 2.49 Å"}], "unpaired_electrons_tried_in_either_method": [1], "starts": {"HSE06": 2, "r²SCAN": 11}, "largest_force_ev_per_angstrom": 0.024, "relaxed_positions_of_atoms_that_moved_over_0.15_angstrom": {"O1": [2.91, 5.25, 5.71], "O2": [9.36, 3.99, 9.39], "O4": [4.11, 11.19, 11.16], "O5": [1.88, 8.89, 4.42], "O6": [4.56, 4.78, 3.65], "O8": [9.9, 11.56, 2.81], "O10": [2.31, 9.91, 1.95], "O12": [0.14, 4.38, 3.05], "O13": [2.17, 11.26, 5.92], "O14": [3.3, 1.82, 1.3], "O15": [4.6, 6.92, 6.78], "O16": [4.23, 8.78, 9.95], "O18": [2.24, 4.01, 1.55], "O19": [4.89, 6.37, 9.49], "O21": [10.13, 9.46, 1.22], "O22": [8.02, 2.01, 3.73], "O27": [4.24, 3.62, 9.09], "O28": [2.04, 6.4, 3.48], "O29": [12.04, 1.64, 1.2], "O30": [-0.18, 5.96, 8.13], "O31": [5.43, 4.24, 6.49], "O32": [0.15, 7.95, 2.29], "O33": [5.79, 2.72, 2.34], "O36": [1.95, 13.21, -1.23], "O37": [2.43, 6.73, 8.92], "O40": [7.73, 4.8, 3.39], "O41": [7.14, 4.16, 0.6], "O42": [9.93, -0.13, 10.62], "O43": [4.6, 10.94, 3.09], "O44": [10.98, 5.08, 0.57], "O45": [9.12, 6.58, 2.09], "O46": [0.41, 7.72, 10.46], "O48": [2.48, 8.61, 7.15], "O51": [4.46, 3.9, 0.64], "O55": [5.77, 5.99, 11.79], "O56": [0.68, 1.05, 8.07], "O57": [3.27, -0.83, 8.81], "O61": [0.9, -0.35, 0.11], "O63": [0.28, 9.94, 8.19], "O65": [4.97, 9.55, 7.76], "O66": [6.46, 6.43, 4.83], "O69": [1.5, 4.25, 10.16], "O70": [7.06, 2.24, 6.86], "O73": [9.48, 6.9, 10.47], "O74": [2.43, 3.27, 4.02], "Ta75": [10.42, 7.7, 1.11], "Ta76": [10.56, 11.54, 1.08], "Ta78": [8.67, 0.3, 3.91], "Ta80": [4.85, 5.54, 5.44], "Ta83": [1.29, 9.56, 6.04], "Ta84": [11.89, 3.53, 1.48], "Ta85": [1.53, 4.97, 4.48], "Ta86": [9.03, 4.96, 10.93], "Ta89": [1.94, 8.18, 2.58], "Ta98": [3.93, 3.29, 2.63], "Ta104": [3.89, 7.87, 8.18], "Se105": [9.49, 2.55, 1.1]}}]}